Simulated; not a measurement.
{"formula": "CePt", "space_group": "Cmcm", "property": "relaxed structure and ground state", "method": {"name": "BLYP", "program": "dft", "in_general": "The crystal is relaxed with density functional theory in a plane-wave PAW code, using BLYP, a GGA functional, with spin. DFT starts from a learned potential's guess (PET-MAD or PET-OMat) where that lies near the starting structure, and from the starting structure too where the guess goes far. A few collinear magnetic orders are tried wherever a moment survives, and the relaxation keeps the starting symmetry unless such an order lowers it. All this is at 0 K, for perfectly ordered crystals, without zero-point energy, spin–orbit coupling, a Hubbard U or long-range dispersion forces."}, "notes": ["Ce's 4f electrons are in the valence. Functionals often place such levels poorly, and we haven't tested BLYP on them."], "caution": "Some of these results are doubtful; see the notes after them.", "structure": {"cell": {"a": 3.983, "b": 11.525, "c": 4.456}, "sites": [["Ce", "4c", 0, 0.1364, 0.25], ["Pt", "4c", 0, 0.4015, 0.25]], "relaxed_in": "BLYP", "starting_structure": "a measured one from the Crystallography Open Database", "before_relaxation": {"space_group": "Cmcm", "cell": {"a": 3.884, "b": 10.845, "c": 4.516}, "sites": [["Ce", "4c", 0, 0.1362, 0.25], ["Pt", "4c", 0, 0.414, 0.25]]}}, "values": {"volume_Å3_per_atom": 25.57, "density_g_per_cm3": 10.89, "formation_energy_eV_per_atom": -1.31, "band_gap_eV": 0.0, "magnetic_order": "antiferromagnetic", "net_spin_moment_μB_per_formula_unit": 0.0, "largest_atomic_spin_moment_μB": 0.7}, "measured": ["Measured at an unlisted temperature: a = 3.884 Å, b = 10.845 Å and c = 4.516 Å (Blanco et al., Journal of Magnetism and Magnetic Materials 108, 51, 1992; COD 1539783). The relaxed volume is 7.5% larger. In the measured cell, the relaxed fractional coordinates put every atom within 0.14 Å of its measured place. One Pt atom's 2 nearest Pt in the measured crystal lie at a mean of 2.93 Å, and in the relaxed one the same atoms lie at a mean of 3.18 Å. Either the calculation or the measurement may be at fault, since published coordinates are often much less sure than the cell."], "notes_on_the_results": {"notes": ["Relaxed CePt: space group Cmcm, 4 atoms in the primitive cell, 25.57 Å³ per atom, 10.89 g/cm³", "Neighbours: Ce has 7 Pt (4 at 3.02, 1 at 3.06 and 2 at 3.36 Å) and 8 Ce (2 at 3.85, 4 at 3.97 and 2 at 3.98 Å). Pt has 7 Ce (4 at 3.02, 1 at 3.06 and 2 at 3.36 Å) and 2 Pt at 3.18 Å.", "Formation energy: −1.310 eV per atom, from fcc Ce (space group Fm-3m) and fcc Pt (space group Fm-3m).", "Magnetism: undecided, since the lowest states are too close to rank with confidence. One has a net moment of 0.8 μB per formula unit, and the results here are for another, which is antiferromagnetic, with no net moment. Spins are opposed in half of the Ce–Ce pairs at 3.85 Å and in 1/3 at 3.98 Å. The spins form (001) layers 2.2 Å apart, two up and two down. The moments within atomic spheres, whose radii are about 0.4 of each atom's shortest bond and so grow with it, are Ce ±0.70 μB.", "This is the lowest state found from 12 collinear starts. On the structure relaxed from parallel spins, rougher runs with fewer k-points give the states these energies in meV per Ce, by the share of Ce–Ce pairs that are opposed: parallel, 0; this order (half at 3.85 Å, 1/3 at 3.98 Å and none at 6.10 Å), +4.0; half at 3.85 Å, 1/3 at 3.98 Å and all at 6.10 Å, +5.0; none at 3.85 Å, 2/3 at 3.98 Å and half at 6.10 Å, +5.8; all at 3.85 Å, 2/3 at 3.98 Å and half at 6.10 Å, +7.3. With the full k-points, and relaxed only where that promised a gain, this state lies 16.5 meV per Ce below the state without moments. Relaxing this order promised next to no gain, so its structure is the one to which the parallel start relaxed. The list leaves out further states, from +5.9 up.", "The final run of parallel spins lost their moments, which were too firm in the other runs for the k-points to explain that. So it probably went astray, unless those moments are under 0.5 μB, as weak ones can come and go. The difference from it isn't a coupling of the spins, and isn't counted as one.", "Band gap (BLYP): none, so it is a metal. The density of states at the Fermi level, averaged over about 0.1 eV, is 3.54 per eV per atom."], "on_the_method": {"caveats": ["The final run of parallel spins lost their moments, which were too firm in the other runs for the k-points to explain that. So it probably went astray, unless those moments are under 0.5 μB, as weak ones can come and go."]}}, "run_times": {"this_calculation": ["BLYP single point, 17 runs: from 3 s (4 atoms, 324 k-points, light settings) to 3.9 min (8 atoms, 160 k-points, spin-polarised, light settings) on 4 vCPUs, summing to 19 min.", "BLYP single point, 13 runs (spin-polarised): from 29 s (8 atoms, 162 k-points, light settings) to 19 min (8 atoms, 1,152 k-points) on 16 vCPUs, summing to 60 min.", "BLYP single point (16 atoms, 576 k-points, spin-polarised): 19 min on 32 vCPUs (AMD EPYC).", "BLYP relaxation, 4 runs (4 atoms, spin-polarised): from 89 s (400 k-points, 7 steps) to 3.9 min (400 k-points, 8 steps) on 4 vCPUs, summing to 11 min.", "BLYP relaxation, 4 runs (4 atoms, spin-polarised, 7 steps): from 1.7 min (2,112 k-points) to 6.3 min (2,304 k-points) on 16 vCPUs, summing to 13 min.", "BLYP single point with band energies, 2 runs (8 atoms, 1,152 k-points, bands at 277 k-points, spin-polarised): 2.0 to 5.6 min each on 16 vCPUs (AMD EPYC).", "Together these used 34 vCPU-hours."]}}